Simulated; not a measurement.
{"formula": "PdP2", "space_group": "C2/c", "property": "surface energy and band edges", "of": {"face": "(0 0 1)", "termination": "half a plane of Pd, with P at 0.83 Å beneath it as cut"}, "method": {"name": "r²SCAN on a slab, with HSE06 for the band edges that are marked so", "program": "dft", "known_error": "In our tests on ten faces, ionisation energies were on average 0.4 eV off in HSE06 and 0.8 in r²SCAN, and up to 1.1 and 1.7 too low (MgO), and seven faces' affinities 0.3 and 0.4 eV off on average, and up to 0.9 and 1.2; the surface energy is untested."}, "notes": ["The band edges are the crystal's own, and leave out the face's states in the gap.", "The cut leaves half of one plane on each side, and a face that ends in a whole plane can have very different values.", "The cut breaks 9.9 Pd–P (2.35 Å) and 4.9 P–P (2.23 Å) bonds per nm², for the two new faces together.", "The slab is bare and stoichiometric. A learned potential (PET-OMat) chose its cut and starting positions, from which r²SCAN relaxed it, with its middle held. A reconstruction may have been missed."], "values": {"surface_energy_J_per_m2": 1.48, "ionisation_energy_eV": 5.18, "electron_affinity_eV": 4.62, "ionisation_energy_hse06_eV": 5.48, "electron_affinity_hse06_eV": 4.48, "gap_at_face_eV": 0.16, "empty_surface_states_below_conduction_bottom_eV": 0.4, "tensile_surface_stress_averaged_over_directions_N_per_m": 1.0, "outer_atoms_move_out_from_slab_middle_A": {"Pd": -0.48}}, "structure": {"cell": {"a": 6.894, "b": 5.864, "c": 5.887, "beta": 121.67}, "sites": [["Pd", "4c", 0.25, 0.25, 0], ["P", "8f", 0.1862, 0.1241, 0.334]], "relaxed_in": "r²SCAN", "starting_structure": "a calculated one from the Materials Project", "slab": {"atoms": 48, "thickness_A": 20.0, "surface_cell": {"a": 4.53, "b": 9.05, "gamma": 80.8}}}, "ground_state": {"method": "r²SCAN", "program": "dft", "energy_above_hull_meV_per_atom": 0, "magnetic_order": "none"}, "notes_on_the_results": {"notes": ["Relaxing forms new Pd–P bonds of 2.39 Å in place of severed ones.", "The remaining notes are on the crystal's structure and ground state.", "At its size, the gap in r²SCAN is typically 20 to 40% too narrow, by our tests, and can be under half the real one."]}, "run_times": {"this_property": ["The learned potential PET-OMat, first guess at the structure, which DFT may not use (6 atoms): 14 s on 4 vCPUs (AMD EPYC).", "The learned potential PET-OMat, screening and relaxations of candidate slabs, 3 runs (at most 128 atoms): from 40 s (1 face) to 2.1 min (13 faces) on 16 vCPUs, summing to 3.7 min.", "r²SCAN relaxation in a fixed cell, 2 runs (30 atoms, cell with vacuum): 4 s (16 k-points, 5 steps) and 4 s (49 k-points, 4 steps) on one H100 GPU.", "r²SCAN relaxation in a fixed cell, 10 runs (cell with vacuum): from 24 s (48 atoms, 12 k-points, 5 steps) to 4.3 min (72 atoms, 35 k-points, 6 steps) on 16 vCPUs, summing to 13 min.", "r²SCAN single point, 19 runs: from 8 s (12 atoms, 180 k-points) to 6.7 min (72 atoms, 70 k-points, cell with vacuum) on 16 vCPUs, summing to 24 min.", "r²SCAN single point, 4 runs: from 18 s (6 atoms, 315 k-points) to 47 s (30 atoms, 16 k-points, cell with vacuum) on 4 vCPUs, summing to 2.1 min.", "HSE06 single point with band energies (6 atoms, 150 k-points, bands at 10 k-points): 23 s on 16 vCPUs (AMD EPYC).", "r²SCAN single point with band energies, 2 runs (6 atoms, bands at 1 k-point): 6 s (150 k-points) and 7 s (175 k-points) on 4 vCPUs (Intel Xeon).", "r²SCAN single point with band energies, 3 runs (cell with vacuum): from 68 s (48 atoms, 28 k-points, bands at 22 k-points) to 1.9 min (36 atoms, 35 k-points, bands at 38 k-points) on 16 vCPUs (Intel Xeon), summing to 4.9 min.", "HSE06 single point, 5 runs (cell with vacuum): from 70 s (24 atoms, 12 k-points) to 7.1 min (48 atoms, 12 k-points) on 16 vCPUs (Intel Xeon), summing to 15 min.", "Together these used 17 vCPU-hours and 7 s of an H100.", "These runs were for 5 cuts of its faces together."]}}